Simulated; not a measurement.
{"formula": "AgCuPu2O8", "space_group": "P-1", "property": "relaxed structure and formation energy", "method": {"name": "r²SCAN", "program": "dft", "known_error": "On compounds of Pa to Cm in our tests, with or without rVV10, it missed over 50 measured formation enthalpies by 0.07 to 0.08 eV per atom and 147 volumes by 2.2% on average."}, "notes": ["A learned potential took the relaxation's first steps, and DFT finished it. No distortion of lower symmetry was looked for, except any that an order of spins or orbitals brings, so the crystal may be unstable against one.", "The values with spin–orbit coupling rest on a further run, with no atom moved and the spins started along c. All the others leave it out. With Pa to Cm we haven't tested the coupling's effect on the formation energy against measurement, and it can differ much between functionals and between programs.", "The hull is built from a list of measured and predicted phases of these elements, in the same method. Most of those were relaxed by a learned potential and then loosely by DFT, which in a few left the potential's cell as it was.", "In our tests the cohesive energies of 22 transition metals missed by 0.4 eV per atom on average, and a compound carries its elements' errors in proportion.", "In our tests the cohesive energies of Th to Cm missed by up to 1 eV per atom.", "The density takes Pu's mass number as 244.", "A label such as O1 counts that element's sites, in the structure's order.", "The formation energy is relative to fcc Ag, fcc Cu, distorted δ-Pu (not its usual form, antiferromagnetic in r²SCAN, unlike the real metal) and O₂ molecules.", "Our list of phases has no other structure of this formula, so none was compared.", "r²SCAN binds monovalent Cu in oxides too weakly against divalent Cu and the metal, by about 0.1 eV for each Cu atom in our test against measurement. So it makes Cu₂O unstable against CuO and Cu, though the real one is stable.", "A partly filled 5f shell has several states in r²SCAN, and a calculation can end in one that is up to 0.1 eV per atom above the lowest, with another gap and another ranking of the magnetic orders. An order of the 5f electrons can distort a crystal far more here than it really does: in our tests it strained a cubic one by 3.5%.", "The moments on plutonium are the spins alone, without the orbital moment, which opposes the spin and is usually as large or larger. The real moments on plutonium, and their order, may be quite different, or they may vanish.", "Plutonium has no stable isotope, so this crystal is radioactive.", "Its gap is called direct or indirect in the zone of the magnetic cell, which is twice as large as the crystal's primitive cell and folds its bands. r²SCAN puts the filled 5f levels of plutonium too high and the empty ones too low, so the real gap may be much wider than r²SCAN's, as it was by 1.5 to 2 eV in our tests of three dioxides.", "r²SCAN can choose the wrong magnetic order, or give one to a crystal that really has none."], "caution": "Some of these results are doubtful; see the notes after them.", "values": {"formation_energy_eV_per_atom": -1.869, "energy_above_hull_meV_per_atom": 97, "cohesive_energy_eV_per_atom": 4.87, "band_gap_eV": 0.53, "gap_is_direct": false, "least_direct_gap_eV": 0.56, "density_g_per_cm3": 8.45, "volume_Å3_per_atom": 12.9, "magnetic_order": "antiferromagnetic", "kind_of_order_is_decided_in_this_method": true, "net_moment_μB_per_formula_unit": 0.0, "formation_energy_with_spin_orbit_eV_per_atom": -1.94, "band_gap_with_spin_orbit_eV": 0.5, "dimensions_of_bonding": 3, "is_polar": false, "nearest_neighbours_Å": {"Pu–O": 1.87, "Cu–O": 1.92, "Ag–O": 2.03}, "neighbours": {"Ag": "6 O (2 at 2.03, 2 at 2.18 and 2 at 2.59 Å) [AgO₆ octahedron, uneven bonds, angles 78 to 102°]", "Cu": "6 O (2 at 1.92, 2 at 2.00 and 2 at 2.50 Å) [CuO₆ octahedron, uneven bonds, angles 83 to 97°]", "Pu": "6 O (2 at 1.87 to 1.89 and 4 at 2.16 to 2.23 Å, the nearest two 177° apart) [PuO₆ octahedron, uneven bonds, angles 69 to 108°]", "O1": "1 Pu at 1.89 Å, 1 Cu at 2.00 Å and 1 Ag at 2.59 Å", "O2": "1 Pu at 1.87 Å, 1 Ag at 2.18 Å and 1 Cu at 2.50 Å", "O3": "1 Cu at 1.92 Å and 2 Pu at 2.17 and 2.22 Å", "O4": "1 Ag at 2.03 Å and 2 Pu at 2.16 and 2.23 Å"}, "shortest_distances_of_other_pairs_Å": {"Pu–Pu": 3.48, "Ag–Cu": 3.55, "Cu–Pu": 3.62, "Ag–Pu": 3.7}, "lowest_mixture_of_other_formulas": [{"formula": "PuO2", "space_group": "Fm-3m", "share_of_atoms": 0.5, "formation_energy_eV_per_atom": -3.581, "structure_is_from": "the Materials Project"}, {"formula": "AgCuO2", "space_group": "P6_3/mmc", "share_of_atoms": 0.333, "formation_energy_eV_per_atom": -0.511}, {"formula": "O2", "space_group": "C2/m", "share_of_atoms": 0.167, "formation_energy_eV_per_atom": -0.028, "structure_is_from": "the Materials Project"}], "energy_above_that_mixture_meV_per_atom": 97}, "structure": {"cell": {"a": 4.659, "b": 4.694, "c": 7.106, "alpha": 86.94, "beta": 85.93, "gamma": 88.14}, "sites": [["Ag", "1a", 0, 0, 0], ["Cu", "1b", 0, 0, 0.5], ["Pu", "2i", 0.4953, 0.4941, 0.2554], ["O", "2i", 0.2018, 0.224, 0.2862], ["O", "2i", 0.2107, 0.2418, 0.7608], ["O", "2i", 0.3099, 0.7206, 0.4958], ["O", "2i", 0.3341, 0.711, 0.995]], "relaxed_in": "r²SCAN", "before_relaxation": {"source": "a calculated one from the Alexandria database", "space_group": "Cmmm", "cell": {"a": 6.662, "b": 6.877, "c": 7}, "sites": [["Ag", "2a", 0, 0, 0], ["Cu", "2d", 0, 0, 0.5], ["Pu", "4l", 0, 0.5, 0.2543], ["O", "4g", 0.3155, 0, 0], ["O", "4h", 0.2986, 0, 0.5], ["O", "8n", 0, 0.226, 0.264]]}}, "notes_on_the_results": {"notes": ["The crystal's relaxation began in space group Cmmm with 12 atoms in the primitive cell, and didn't keep that symmetry.", "Through its 6 O, Ag shares edges with 2 Cu, and corners with 8 Pu. Through its 6 O, Cu shares edges with 2 Ag, and corners with 8 Pu. Through its 6 O, Pu shares edges with 2 Pu, and corners with 4 Ag and 4 Cu.", "The AgCuO₂ in the mixture lies 28 meV per atom below a measured form, which is in space group C2/m (COD 1509290).", "Against the structure on which the magnetic orders were first compared, the lowest one's relaxation strains the crystal by up to 4.9% and shifts atoms by up to 0.21 Å.", "Spin–orbit coupling changes the gap by at most a third, and on average narrows the direct gaps by under a third of the least one, so the bands are taken not to be inverted by it."]}, "run_times": {"relaxation_and_ground_state": ["The learned potential PET-OMat, first guess at the structure, which DFT may not use (12 atoms): 6 s on 4 vCPUs (AMD EPYC).", "r²SCAN single point, 10 runs (12 atoms): from 26 s (192 k-points, light settings) to 2.7 min (192 k-points, spin-polarised, light settings) on 4 vCPUs (Intel Xeon), summing to 12 min.", "r²SCAN single point, 31 runs (spin-polarised): from 28 s (24 atoms, 96 k-points, light settings) to 6.7 min (24 atoms, 128 k-points, light settings) on 16 vCPUs, summing to 65 min.", "r²SCAN relaxation, 5 runs (spin-polarised): from 34 s (12 atoms, 256 k-points, 2 steps) to 7.5 min (24 atoms, 60 k-points, 15 steps) on 16 vCPUs (Intel Xeon), summing to 20 min.", "r²SCAN single point with band energies, 4 runs (24 atoms, spin-polarised): from 38 s (36 k-points, bands at 17 k-points) to 2.8 min (120 k-points, bands at 67 k-points) on 16 vCPUs (Intel Xeon), summing to 6.8 min.", "r²SCAN+SOC single point with band energies, 2 runs (24 atoms, 36 k-points): 9.5 min (bands at 17 k-points) and 45 min (with a search for the band edges over many further k-points) on 16 vCPUs (Intel Xeon).", "Together these used 40 vCPU-hours."]}}